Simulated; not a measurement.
{"formula": "NaIn(TeO3)2", "space_group": "Pbca", "property": "relaxed structure and ground state", "method": {"name": "optB88-vdW", "program": "VASP 6.6.1", "in_general": "The crystal is relaxed with density functional theory in VASP, a plane-wave PAW code, using optB88-vdW, a nonlocal van der Waals functional, with spin. DFT starts from a learned potential's guess (PET-MAD or PET-OMat) where that lies near the starting structure, and from the starting structure too where the guess goes far. A few collinear magnetic orders are tried wherever a moment survives, and the relaxation keeps the starting symmetry unless such an order lowers it. All this is at 0 K, for perfectly ordered crystals, without zero-point energy, spin–orbit coupling or a Hubbard U. VASP gives the energies, forces and stresses, and our own optimiser moves the atoms and the cell, with the stress corrected for the finite cutoff."}, "values": {"volume_Å3_per_atom": 15.22, "density_g_per_cm3": 5.34, "formation_energy_eV_per_atom": -1.479, "band_gap_eV": 3.0, "least_direct_gap_eV": 3.0, "magnetic_order": "none"}, "structure": {"cell": {"a": 8.219, "b": 13.748, "c": 10.772}, "sites": [["Na", "8c", 0.1093, 0.1395, 0.2665], ["In", "8c", 0.2081, 0.0143, 0.0027], ["Te", "8c", 0.036, 0.0842, 0.7204], ["Te", "8c", 0.1502, 0.7458, 0.0164], ["O", "8c", 0.0013, 0.513, 0.6269], ["O", "8c", 0.0934, 0.733, 0.6835], ["O", "8c", 0.1029, 0.533, 0.1357], ["O", "8c", 0.1565, 0.1692, 0.048], ["O", "8c", 0.1863, 0.5614, 0.83], ["O", "8c", 0.2307, 0.1381, 0.476]], "relaxed_in": "optB88-vdW", "starting_structure": "a measured one from the Crystallography Open Database", "before_relaxation": {"space_group": "Pbca", "cell": {"a": 8.265, "b": 13.568, "c": 10.673}, "sites": [["Na", "8c", 0.1225, 0.145, 0.2648], ["In", "8c", 0.2052, 0.013, 0.0023], ["Te", "8c", 0.0307, 0.0799, 0.7187], ["Te", "8c", 0.1513, 0.7446, 0.0192], ["O", "8c", 0.0008, 0.5136, 0.6263], ["O", "8c", 0.1062, 0.7336, 0.6857], ["O", "8c", 0.1076, 0.533, 0.1338], ["O", "8c", 0.1596, 0.1678, 0.0417], ["O", "8c", 0.1824, 0.5548, 0.8313], ["O", "8c", 0.2391, 0.139, 0.4761]]}}, "measured": ["Measured at 298 K: a = 8.265 Å, b = 13.568 Å and c = 10.673 Å (Bae et al., Inorganic Chemistry, 2014; COD 4341254). The relaxed volume is 1.7% larger. In the measured cell, the relaxed fractional coordinates put every atom within 0.14 Å of its measured place."], "notes_on_the_results": {"notes": ["Relaxed NaIn(TeO₃)₂: space group Pbca, 80 atoms in the primitive cell, 15.22 Å³ per atom, 5.34 g/cm³", "Neighbours: Na has 8 O at 2.42 to 3.14 Å. In has 6 O at 2.13 to 2.23 Å [InO₆ octahedron, angles 77 to 105°]. Te1 and Te2 have 3 O at 1.88 to 1.94 Å [TeO₃ trigonal pyramid]. O1 has 1 Te at 1.94 Å, 2 In at 2.20 and 2.22 Å and 1 Na at 2.73 Å. O2 has 1 Te at 1.88 Å and 2 Na at 2.48 and 3.14 Å. O3 has 1 Te at 1.93 Å, 1 In at 2.13 Å (Te–O–In 115°) and 2 Na at 2.51 and 3.12 Å. O4 and O6 have 1 Te at 1.92 to 1.94 Å, 1 In at 2.17 to 2.23 Å and 1 Na at 2.42 to 2.47 Å. O5 has 1 Te at 1.93 Å, 1 In at 2.15 Å (Te–O–In 132°) and 1 Na at 2.92 Å. The shortest Na–Te distance is 3.30 Å, Na–In 3.42 Å and In–In 3.44 Å.", "Formation energy: −1.479 eV per atom, from bcc Na (space group Im-3m), tetragonal In (space group I4/mmm), trigonal Te (space group P3_121) and O₂ molecules.", "Magnetism: no moments survive from a start with parallel spins.", "Band gap (optB88-vdW): 3.00 eV, direct, at Γ."]}, "run_times": {"this_calculation": ["The learned potential PET-MAD, first guess at the structure, which DFT may not use (80 atoms): 17 s on 4 vCPUs (AMD EPYC).", "VASP, optB88-vdW single point, 2 runs (80 atoms): 27 min (24 k-points) and 30 min (8 k-points, spin-polarised, light settings) on 32 vCPUs (AMD EPYC).", "The learned potential PET-OMat, finite-difference Hessian to precondition DFT's relaxation (80 atoms): 27 s on 4 vCPUs (AMD EPYC).", "VASP, optB88-vdW relaxation (80 atoms, 8 k-points, 4 steps): 50 min on 32 vCPUs (AMD EPYC).", "VASP, optB88-vdW single point with band energies (80 atoms, 12 k-points, bands at 57 k-points): 2.1 h on 32 vCPUs (AMD EPYC).", "Together these used 123 vCPU-hours."]}}